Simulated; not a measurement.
{"formula": "BiNbO4", "space_group": "P-1", "property": "doping limits", "method": {"name": "r²SCAN supercells of the charged native defects, at one k-point, corrected for their size, and set against HSE06's band edges", "program": "VASP 6.6.1, with our DFT code for the band edges and the permittivity, and pydefect 0.10.1 for the correction", "known_error": "Where two crystals' limits differed by 0.75 eV or more, the one with the lower value had reached the higher measured carrier density in 26 of 26 p-type pairs, mostly against three oxides, and 36 of 47 n-type ones, and in wide gaps the limits can be too hopeful by 0.7 eV or more."}, "notes": ["The limits are from vacancies of Bi, Nb and O; interstitial Bi, Nb and O; the antisites O on Nb, O on Bi, Nb on O, Nb on Bi, Bi on O and Bi on Nb. Of the sites of O, only three were calculated. Net charges are in brackets, with any spin. With its electrons paired, each is taken at its usual charges, or, if it has none, at growing charges of both signs, up to one that is too great for it, and beyond 4 only as far as its ions' full charges lead. Unpaired electrons are tried where one of those states has a level for them. A listed state needn't be the defect's stable one anywhere in the gap, and at a high charge may include carriers that the host traps beside it. The supercell has 72 atoms, and its images lie 9.7 Å apart. There, at one mean-value k-point, away from Γ, VASP relaxed 151 defect structures with PBEsol, and then, with r²SCAN, each defect's best at each charge that it held. A relaxation stops, often at its first step in the second functional, once it is predicted to gain under 4 meV more in the first or 8 meV in the second, and that gain is counted. One that runs out of steps may have up to 50 meV left. The size correction (after Kumagai and Oba) uses a static permittivity of 23 to 68 by axis.", "A limit is the Fermi level at which the first of these native defects costs nothing, and says nothing of whether a dopant dissolves or is shallow.", "The remaining notes are on the crystal's structure and ground state.", "A real form can lie above another if it is made at high pressure or temperature. DFT can also misrank two forms, as r²SCAN puts rutile above anatase, and hcp Co above bcc.", "With spin–orbit coupling a gap in r²SCAN is usually too narrow, so it needn't be nearer the real one than the gap without."], "caution": "The crystal's structure or ground state is in some doubt; see the notes after the results.", "values": {"host_band_gap_eV": 3.84, "p_type_limit_above_valence_band_eV": 1.11, "n_type_limit_below_conduction_band_eV": null, "growth_for_these_limits": "the best for each doping"}, "structure": {"cell": {"a": 5.543, "b": 7.651, "c": 7.973, "alpha": 77.79, "beta": 89.74, "gamma": 92.86}, "sites": [["Bi", "2i", 0.2169, 0.1667, 0.1264], ["Bi", "2i", 0.2651, 0.1219, 0.6282], ["Nb", "2i", 0.255, 0.6747, 0.1779], ["Nb", "2i", 0.2768, 0.6554, 0.6783], ["O", "2i", 0.0386, 0.8442, 0.6472], ["O", "2i", 0.0626, 0.4534, 0.7177], ["O", "2i", 0.0586, 0.894, 0.1765], ["O", "2i", 0.2011, 0.6704, 0.9515], ["O", "2i", 0.3434, 0.6808, 0.4472], ["O", "2i", 0.4209, 0.448, 0.2286], ["O", "2i", 0.4599, 0.1701, 0.8612], ["O", "2i", 0.4943, 0.104, 0.3219]], "relaxed_in": "r²SCAN", "starting_structure": "a measured one from the Crystallography Open Database"}, "ground_state": {"method": "r²SCAN", "program": "our DFT code", "energy_above_hull_meV_per_atom": 8, "magnetic_order": "none"}, "notes_on_the_results": {"notes": ["Aligned by the mean electrostatic potential, HSE06's valence-band top lies 0.48 eV below r²SCAN's, and its conduction-band bottom 0.33 eV above r²SCAN's, whose gap is 3.03 eV with the supercell's settings. These values leave out spin–orbit coupling, which narrows the ground state's gap by 0.11 eV. HSE06 can make a gap this wide too narrow, and both limits too hopeful. In our tests the limits were up to 0.7 eV too hopeful in main-group oxides and nitrides, and the gaps fell shortest in salts, while those of titanates and a tantalate were about right. The chemical potentials are bounded by the crystal's competing phases, calculated in our DFT code with r²SCAN at 0 K, and by O₂ at 1000 K and 1 bar, with free energies from CODATA and the NIST-JANAF tables. Any lower form of its own formula is ignored.", "p-type limit: 1.11 eV, counted from the valence-band top into the gap. With the Fermi level there, the O vacancy (2+) costs nothing. This is in the growth that favours p-type doping most, with chemical potentials, counted from the elements at 0 K, of −1.65 eV for Bi, −7.72 eV for Nb and −1.10 eV for O, in equilibrium with O₂ gas at 1000 K and 1 bar and solid Bi₄Nb₂O₁₁ (structure by analogy).", "In that growth, with the Fermi level at the valence-band top, the formation energies, in the order in which the donors would pin it, are −2.21 eV for the O vacancy (2+), −6.06 eV for Nb on O (7+), −4.12 eV for Bi on O (5+), −3.87 eV for interstitial Nb (5+), −1.47 eV for Nb on Bi (2+), −1.75 eV for interstitial Bi (3+), −3.47 eV for Nb on O (6+, spin 1/2), −2.24 eV for interstitial Bi (4+, spin 1/2), −2.78 eV for interstitial Bi (5+), −1.98 eV for Bi on O (4+, spin 1/2), −1.37 eV for interstitial Nb (4+, spin 1/2), −0.86 eV for Nb on O (5+), −0.21 eV for Bi on O (3+), 1.91 eV for Nb on O (4+, spin 1/2), 3.07 eV for Bi on O (2+, spin 1/2), 4.66 eV for Nb on O (3+, spin 1), 4.84 eV for O on Bi (3+), 1.62 eV for Nb on Bi (+, spin 1/2), 4.86 eV for O on Nb (3+), 4.11 eV for O on Bi (2+, spin 1/2), 5.31 eV for O on Nb (2+, spin 1/2), 7.60 eV for Nb on O (2+, spin 1/2), 5.13 eV for O on Bi (+), 5.74 eV for Bi on O (+), 6.44 eV for O on Nb (+) and 10.33 eV for Nb on O (+). Where a defect costs more at a greater charge, by these energies it never takes that charge with the Fermi level in the gap. Around the O vacancy (2+), its nearest Nb (at first 1.91 Å away) moves about 0.3 Å outwards, and its nearest Bi (at first 2.24 Å away) moves about 0.3 Å outwards.", "n-type limit: not settled, since the atoms didn't settle around O on Nb (7−), which might pin first. The structures that did settle put it at 0.83 eV or more, counted from the conduction-band bottom into the gap. With the Fermi level at that value, the Bi vacancy (3−) costs nothing. This is with chemical potentials, counted from the elements at 0 K, of 0.00 eV for Bi, −4.00 eV for Nb and −2.44 eV for O, in equilibrium with elemental Bi and solid Nb₂O₅ from the Materials Project.", "In that growth, with the Fermi level at the conduction-band bottom, the formation energies, in the order in which the acceptors would pin it, are −2.50 eV for the Bi vacancy (3−), −1.59 eV for interstitial O (2−), −3.91 eV for the Nb vacancy (5−), −1.48 eV for Bi on Nb (2−), −2.60 eV for O on Bi (5−), −0.48 eV for O on Bi (4−, spin 1/2), −0.36 eV for O on Nb (5−), 0.91 eV for O on Bi (3−), 1.86 eV for O on Nb (4−, spin 1/2), 0.94 eV for Bi on Nb (−, spin 1/2), 4.07 eV for O on Nb (3−), 1.56 eV for interstitial O (−, spin 1/2), 3.44 eV for O on Bi (2−, spin 1/2), 5.35 eV for Bi on O (3−), 8.06 eV for Nb on O (3−), 5.48 eV for Bi on O (2−, spin 1/2), 6.39 eV for O on Nb (2−, spin 1/2), 4.20 eV for Bi on O (−), 5.90 eV for O on Bi (−), 7.06 eV for Nb on O (−) and 9.40 eV for O on Nb (−). Where a defect costs more at a greater charge, by these energies it never takes that charge with the Fermi level in the gap. Around the Bi vacancy (3−), its 4 nearest O (at first 2.18 to 2.50 Å away) move about 0.15 Å outwards.", "Nb on O (2−) is left out, since it doesn't hold that charge here, and gives electrons to the conduction band or to distant atoms. Whether a defect holds a charge was tested only in PBEsol or r²SCAN, so a state that is left out might be held with the Fermi level between r²SCAN's band edge and HSE06's. A hole or an electron in a wide orbital that is made of a band's own states is taken to move with that band's edge from r²SCAN to HSE06. The formation energies above include that change, which is 0.97 eV for O on Bi (3+), 1.33 eV for Nb on O (3−), 0.66 eV for Bi on O (3−) and 0.33 eV for Bi on O (2−, spin 1/2).", "The remaining notes are on the crystal's structure and ground state.", "The crystal lies 8 meV per atom above another structure of this formula, a measured one (COD 1532718) in space group Pnna.", "Without spin–orbit coupling, a wide gap in r²SCAN of an oxide of Bi is typically within about 10% of the measured edge of absorption."]}, "run_times": {"this_property": ["Our DFT code, r²SCAN single point (24 atoms, 30 k-points): 16 s on 4 vCPUs (AMD EPYC).", "Our DFT code, HSE06 single point with band energies (24 atoms, 18 k-points, bands at 1 k-point): 85 s on 16 vCPUs (AMD EPYC).", "Our DFT code, r²SCAN single point with band energies (24 atoms, 64 k-points, bands at 4 k-points): 11 s on 16 vCPUs (AMD EPYC).", "Our DFT code, r²SCAN DFPT Γ-point phonons, permittivity and Born charges with their ground state (24 atoms, 30 k-points, further k-points of its own for the field's response): 92 s on 16 vCPUs (AMD EPYC).", "pydefect, finite-size charge corrections, 200 runs: 2 to 4 s each on 4 vCPUs, summing to 8.9 min.", "Its runs, timed or not, include those on the perfect crystal, and any on an element, but not those behind its hull of competing phases."]}}